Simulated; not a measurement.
{"film": "amorphous InGaZnO₄ of low density (5.24 g/cm³)", "defect": "a proton", "series": "Protons in whole cells of amorphous In–Ga–Zn oxides, from film to film", "method": "Plane-wave PAW DFT in our DFT code, at the one k-point (¼, ¼, ¼) and at the film's own fixed lattice. r²SCAN found the structures, with the middle of a smooth cutoff at 330 eV in the searches and then at 540 eV. HSE06, DD-PBE0 and HISS are single points at those structures, at 510 eV. DD-PBE0 has 1/ε∞ = 0.307 of exact exchange, by the film's calculated ε∞, and HISS is a double range-separated hybrid. An even number of electrons was relaxed without spin, and then tested for a lower magnetic state in r²SCAN, but not in the hybrids. \"HSE06, relaxed\" has each structure converged again in HSE06. The search alone was at the k-point (½, ½, ½). A site is named by the metals about its O in the perfect film. The proton was relaxed from three starts on every O, and from more on the lower ones, with no anneal of the film. The hydride was relaxed in holes throughout the cell, and again about the lowest. A minimum or a hop wasn't kept if its atoms that move over 0.5 Å are 20 or more, and form a chain across the cell, and so join their own images. A glass can relax for good when it's disturbed. So at low or limiting minima the defect was undone and the film relaxed, and any gain of over 0.05 eV was added back there, and at each minimum that is nearer to that film than to the first. That test can miss a gain, so a low site may still owe some of its depth to one. It can also find a gain that a form hadn't taken, which puts that form too high. At −1, H was also searched throughout the cell as a hydroxyl beside two electrons that metals trap, mostly by drawing two metals together as the O between them made way. That search was at (¼, ¼, ¼), and passed over any form whose undoing left the glass itself lower. Each such form has its own correction for images. It had no hops, so how fast it arises is unknown. The table's energies are r²SCAN single points at 540 eV on the search's structures. An O's lowest minimum may also be one that the search for hops came upon, and the low sites were searched hardest. The cell's lowest were relaxed again at 540 eV. A linear fit of ours, of the hybrids' energies to interatomic distances, then picked any further minima of charge +1 that a hybrid might put under the lowest, and up to three of those were converged too. One was passed over if it lay in another relaxed film, or if its own or a neighbour's undoing showed a gain in r²SCAN, or by that fit one of over half its depth in a hybrid. No value is the fit's. A formation energy has the Fermi level at the same method's conduction edge, with the atoms at rest, counts O from ½O₂ and H from ½H₂, and has Kumagai and Oba's correction for a charge's images, as the mean over the cell's converged structures at that charge. The level is the Fermi level at which the lowest forms that were found at the two charges tie, wherever they lie in the cell. It's counted from that edge, so one in the gap is negative. Lengths, charges and harmonic wavenumbers are r²SCAN's. In, Ga and Zn count as bonded to O within 2.65, 2.35 and 2.5 Å, and to H within 2.45, 2.2 and 2.25. A bond to O is broken or made if it passes that by 0.15 Å on both sides.", "film's_making": "The film is modelled by 8 cubic, periodic and stoichiometric cells of 168 atoms, with no surface and no hydrogen of their own. A learned potential cooled each from a melt, at 10 K/ps from 1,900 to 700 K, in a swollen box that it then released, which left it less dense, with wider voids. r²SCAN relaxed the cells to zero pressure, though a cube keeps a shear stress of about 1 GPa, and aged them: it put a vacancy (neutral, and +2) or a proton at each O, or a hydride beside each metal atom, relaxed, undid that and relaxed again, and kept any form that was over 0.04 eV lower with no O–O or metal–metal bond. A wider search can still find lower ones. A sputtered or ALD film isn't made so, and its structure may differ.", "known_errors": "In six cells of different compositions, r²SCAN's search for the proton went on with more starts at every O and about 70% more hops, which lowered the lowest site in one, by 0.06 eV. An anneal by a learned potential, of 32 ps at up to 900 K, then led to a deeper site in two, by 0.12 and 0.18 eV (9 and 15% of the long-range barrier), or in all six, by up to 0.5, if changes that span the cell count. None of those cells was of lowered density. Some of a site's depth in a hybrid may be a gain of the film's that r²SCAN lacks. The remaining tests were of defects at single sites in such films. Forms in five compositions were relaxed again in cells eight times as large, in r²SCAN at the lower cutoff and with no new search. Some bare vacancies then gave their electrons to the band, and fell by 0.4 to 1.5 eV (30% of r²SCAN's gap or more), so the small cell can hold forms that a film wouldn't. They were all three neutral ones whose filled level lay within 0.3 eV of the conduction edge, three of 13 from there to 0.7, and seven of nine at +1 within 0.6, but none of 13 deeper forms. With electrons kept at the defect, 39 levels moved by 0.05 eV (root mean square; 4% of that gap), and 81 formation energies by 0.06, but 20 others, in which more than five atoms move over 0.5 Å, by 0.18 (15%). At the same structures, 16 r²SCAN levels differed in VASP by 0.04 eV, and 40 formation energies by 0.07 (root mean squares; 3 and 5% of the gap). From each method's conduction edge, 29 levels lay on average 0.57 eV higher in r²SCAN than in the RPA with G₀W₀'s edge, and 0.40 higher in HSE06 (19 and 14% of G₀W₀'s gap). DD-PBE0's and HISS's differed from the RPA's by 2 and 5% of it (root mean squares), though their gaps are 17% wider. Those tests were made before the hydroxyl was searched at −1. With about twice the starts its energy stayed within 0.05 eV at 17 of 24 sites, fell at six, by up to 0.3 eV (about 25% of r²SCAN's gap), and rose at one, by 0.4. A site then also starts from the whole cell's other minima, which lowered about one in eight, by a median of 0.3 eV and up to 1.2. Others may be missed by as much. In cells eight times as large, 20 forms with two electrons trapped beside one H were relaxed again too. Five of the nine whose filled level lay over r²SCAN's conduction edge or within 0.3 eV of it gave them to the band, but none of 11 deeper ones. With their electrons kept, their levels moved by 0.05 eV (root mean square; 3% of r²SCAN's gap). With the hydroxyl, 13 r²SCAN levels differed in VASP by 0.02 eV (2% of the gap), and 11 lay on average 0.57 eV over the RPA's, HSE06's 0.36 over, DD-PBE0's 0.04 under and HISS's 0.06 over (19, 12, 1 and 2% of G₀W₀'s gap). The correction for images puts its whole charge at the H, which by a model of two point charges lowers its level by about 0.02 eV. ", "lab_check": "We found no measured thermodynamic level or formation energy of this defect in an amorphous film, so those and their trends with composition are unchecked. r²SCAN and HSE06 make H a shallow donor in crystalline ZnO, In₂O₃ and β-Ga₂O₃, as H or muonium is observed to be, while DD-PBE0 and HISS put its (+1/−1) level 0.3 eV under β-Ga₂O₃'s conduction edge. In dense amorphous InGaZnO₄ each method makes the lowest H⁺ stabler than the lowest H⁻ up to the conduction edge, in all eight cells, and in HSE06 no neutral atom was stable at any of 58 sites, as measured carriers and muons imply. A hydroxyl beside two trapped electrons, which was searched after that check, is stabler than the cell's lowest H⁺ at the edge in one of them in DD-PBE0 and HISS, and in none in r²SCAN or HSE06. With no bar set, H⁻'s filled level there (at the 50 or so sites where it stood out from the valence band) was on average 27% shallower in HSE06 than a measured state that grows with H but may be OH's, and 3 to 6% deeper in HISS and DD-PBE0. Five of hydrogen's harmonic wavenumbers in crystalline ZnO and In₂O₃ were 5.3% from measured ones in r²SCAN (root mean square, with the stretches' anharmonicity taken out), which just misses our bar of 5%. HSE06's gap of amorphous InGaZnO₄ is 21% under measured ones, and DD-PBE0's and HISS's are 8 to 9% over.", "cell": {"name": "cell 7", "atoms": "In24 Ga24 Zn24 O96", "side_Å": 13.43, "film's_density_g/cm³": 5.24, "defects_per_cm³": "4e+20"}, "table_in_r²SCAN": {"columns": "the O and its metals; and at its lowest minimum, H's distances to that O and to the next in Å, the furthest move of an atom of the film in Å, and the energy. Energies are in eV, over the table's lowest.", "rows": ["72 In2Zn2 0.989 1.83 1.3 0.05", "73 InGa2 0.970 2.99 0.7 1.37", "74 In2Ga 0.974 1.87 1.6 0.44", "75 InGaZn 0.975 2.48 0.4 1.04", "76 Ga3 0.985 2.23 0.3 1.61", "77 InGaZn 0.976 2.36 0.3 0.62", "78 InGaZn 0.974 2.29 0.6 1.49", "79 In3Ga 0.978 2.47 0.8 1.51", "80 Ga2Zn 0.968 2.61 0.6 1.14", "81 InZn2 0.968 2.33 0.3 0.23", "82 InGaZn2 0.982 2.03 0.7 0.92", "83 In2Zn 0.996 1.60 0.9 0.41", "84 GaZn2 0.980 2.27 0.8 0.72", "85 InGaZn2 1.059 1.48 1.3 1.21", "87 InGa2 1.000 1.65 0.3 1.35", "88 InGaZn 0.973 2.23 0.2 1.02", "89 GaZn2 0.995 1.80 0.9 0.70", "90 In2GaZn 0.983 2.26 0.5 0.80", "91 InGaZn 0.965 2.51 0.8 0.84", "92 InGa2 0.981 2.19 0.1 1.39", "93 InGaZn 0.967 2.67 1.3 1.01", "94 In2Ga 1.001 1.68 0.2 1.06", "95 InGaZn 0.970 2.37 1.2 0.59", "96 Ga2Zn2 0.991 1.80 0.8 1.31", "97 In2Zn2 1.012 1.70 1.6 0.55", "98 Ga2Zn 0.978 2.45 0.5 1.62", "99 In2Zn2 0.969 2.24 1.6 0.89", "100 InGa2 0.988 1.73 0.8 1.08", "101 InGa2 0.973 2.81 0.3 1.21", "102 In2GaZn 1.010 1.62 1.0 1.06", "103 In2Ga 0.978 2.00 1.7 0.00", "104 InGaZn 0.990 1.92 1.6 0.44", "105 In2GaZn 0.977 1.88 1.5 0.73", "106 InGaZn2 0.979 2.12 0.7 0.86", "107 InGa2 0.998 1.75 0.7 1.21", "108 InGaZn 0.965 2.89 0.4 0.92", "109 InGaZn2 0.970 1.99 0.9 0.75", "110 In3Zn 0.976 2.44 1.4 0.45", "111 InGa2 0.971 2.59 0.5 1.67", "112 InGaZn 0.993 1.97 0.6 0.86", "113 In2Zn2 1.021 1.61 0.7 0.97", "114 Ga2Zn 1.002 1.75 0.5 1.38", "115 In2GaZn 0.971 2.23 1.8 0.13", "116 InGa2 0.974 2.34 0.2 1.24", "117 Ga2Zn 1.010 1.56 0.9 0.78", "118 InZn2 0.981 2.10 1.6 0.41", "119 In3Zn 0.971 2.51 0.3 1.28", "120 GaZn3 1.030 1.55 0.9 0.98", "121 InGaZn 0.987 1.64 0.8 0.28", "122 In2Ga 1.007 1.58 0.6 0.86", "123 In2Ga 0.970 2.68 0.7 1.20", "124 InGaZn 0.993 1.73 0.7 0.63", "125 In2Zn 0.974 2.41 0.6 0.50", "126 In3 0.981 2.01 0.6 0.75", "127 In2Zn 0.967 2.70 0.6 0.47", "128 In3Ga 1.022 1.54 1.4 0.74", "129 In2Ga 0.975 2.13 0.8 0.89", "130 Ga3 0.981 2.10 0.2 2.09", "131 In2GaZn 1.010 1.73 1.6 0.45", "132 In2Zn 0.974 2.00 0.2 0.62", "133 In2Zn 0.993 1.94 1.5 0.45", "134 Ga2Zn 0.994 1.81 0.2 1.23", "135 GaZn2 0.969 2.46 0.7 1.01", "136 GaZn2 0.968 2.63 2.0 0.43", "137 GaZn2 0.969 2.81 0.4 0.91", "138 InGaZn 0.982 2.01 1.2 0.29", "139 In2GaZn 0.972 2.15 1.4 1.24", "140 Ga3 0.975 2.56 0.2 1.85", "141 In2GaZn 0.972 2.78 0.7 1.57", "142 Ga2Zn2 0.982 2.03 1.6 1.23", "143 InGaZn2 0.991 1.78 1.1 1.38", "144 In2Zn 0.991 1.82 0.7 0.31", "145 In2GaZn 0.984 1.87 1.1 0.71", "146 In2Zn2 0.983 2.03 0.8 0.36", "147 In2Zn2 0.973 2.29 0.8 0.77", "148 In2Ga 0.995 1.70 1.1 0.19", "149 In2Ga 0.972 2.61 1.8 0.43", "150 InGa2 0.977 2.26 0.8 0.76", "151 In2Zn2 0.980 2.02 0.3 0.69", "152 In2Zn 0.975 2.40 0.6 0.44", "153 InZn2 0.972 2.52 0.4 0.33", "154 InGaZn 0.970 2.81 0.3 0.95", "155 In2Zn2 0.983 1.96 1.6 0.16", "156 InZn2 0.987 1.70 0.4 0.69", "157 InGaZn 0.980 1.97 2.0 0.73", "158 In2Zn 1.005 1.67 0.4 0.83", "159 InGaZn 0.975 2.07 0.3 1.04", "160 InGaZn 1.013 1.65 1.6 1.04", "161 InGaZn 0.974 1.99 1.5 0.68", "162 Ga2Zn 0.983 1.95 1.6 0.35", "163 In2GaZn 1.025 1.59 1.0 1.36", "164 Ga2Zn 0.995 1.98 0.3 1.93", "165 InGaZn 0.965 3.16 0.5 0.94", "166 In2Ga 0.974 2.52 0.2 1.68", "167 InGaZn 0.974 1.99 1.3 0.87"], "mean_eV": 0.88, "standard_deviation_eV": 0.44, "mean_by_metals_eV": {"InZn2": "0.41 at 4 sites", "In2Zn": "0.50 at 8 sites", "In2Zn2": "0.56 at 8 sites", "In2Ga": "0.75 at 9 sites", "GaZn2": "0.75 at 5 sites", "InGaZn": "0.81 at 20 sites", "In2GaZn": "0.90 at 9 sites", "InGaZn2": "1.02 at 5 sites", "Ga2Zn": "1.21 at 7 sites", "InGa2": "1.25 at 9 sites", "Ga3": "1.85 at 3 sites"}}, "O_on_which_no_minimum_was_kept": {"InGa2": 1}, "cell's_gap_eV": {"r²SCAN": 1.35, "HSE06": 2.48, "DD-PBE0": 3.72, "HISS": 3.36, "HSE06, relaxed": 2.5}, "lowest_at_charge_+1": [{"site": "O 103 (In2Ga)", "its_metals_in_the_perfect_film_(and_how_many_O_each_has)": "Ga at 1.86 Å (4 O), In at 2.04 Å (6 O), In at 2.16 Å (6 O)", "hydrogen_is": "a hydroxyl", "hydrogen": [{"nearest_O_Å": 0.978, "next_O_Å": 2.0, "between_those_O_Å": 2.98, "nearest_O's_metals": "In at 2.07 Å (6 O), In at 2.11 Å (6 O)", "Bader_charge_e": 0.61}], "H's_wavenumbers_cm⁻¹": [3480, 1089, 685], "film's_change": {"furthest_move": "Zn by 1.72 Å", "move_over_0.5_Å": "1 Zn, 2 Ga and 3 O", "bonds_broken": "1 In–O, 1 Ga–O and 2 Zn–O", "bonds_made": "2 In–O, 2 Ga–O and 2 Zn–O"}, "atoms_within_3.5_Å_xyz": "H 0.00 0.00 0.00; O -0.58 0.54 0.57; O 1.11 -1.24 -1.12; O 1.53 1.89 -0.77; In -2.54 -0.02 0.24; In 0.40 2.36 0.98; O -1.90 -1.42 -1.20; Ga -0.36 -1.78 -2.11; Zn 2.29 0.13 -1.69; O 1.42 1.01 2.47; Ga 1.80 -0.80 2.45; O 0.61 -2.27 2.15; In 1.77 -2.80 0.22; O 2.95 -1.32 1.09; O -2.41 -1.92 1.58", "formation_energy_eV": {"r²SCAN": -1.2, "HSE06": -0.87, "DD-PBE0": -0.27, "HISS": -0.34, "HSE06, relaxed": -0.81}}, {"site": "O 72 (In2Zn2)", "its_metals_in_the_perfect_film_(and_how_many_O_each_has)": "Zn at 1.99 Å (4 O), Zn at 1.99 Å (4 O), In at 2.20 Å (5 O), In at 2.63 Å (6 O)", "hydrogen_is": "a hydroxyl", "hydrogen": [{"nearest_O_Å": 0.989, "next_O_Å": 1.83, "between_those_O_Å": 2.81, "nearest_O's_metals": "In at 2.23 Å (6 O), In at 2.33 Å (5 O)", "Bader_charge_e": 0.61}], "H's_wavenumbers_cm⁻¹": [3281, 1028, 966], "film's_change": {"furthest_move": "Zn by 1.26 Å", "move_over_0.5_Å": "3 Zn and 1 O", "bonds_broken": "3 Zn–O", "bonds_made": "1 In–O and 1 Zn–O"}, "atoms_within_3.5_Å_xyz": "H 0.00 0.00 0.00; O -0.07 0.67 -0.73; O 0.16 -0.99 1.53; In -1.03 2.46 0.18; In -2.14 0.26 -1.72; Zn 2.07 -0.97 1.55; O -1.25 1.43 2.12; O -2.00 -1.77 -1.40; In 2.33 2.02 -0.30; O 0.89 -2.11 -2.19; O -3.03 1.03 -0.04; Zn -2.71 0.18 1.70; Ga -0.55 -2.88 -1.33; O 2.97 0.67 1.22; Zn 0.66 -0.49 -3.21; In -0.48 -0.13 3.38; O 0.87 3.33 0.19", "formation_energy_eV": {"r²SCAN": -1.15, "HSE06": -1.08, "DD-PBE0": -0.65, "HISS": -0.97, "HSE06, relaxed": -1.04}}], "lowest_H⁻_at_charge_−1,_from_191_starts": [{"hydrogen_is": "H on metal", "hydrogen": [{"nearest_O_Å": 2.655, "its_metals": "Zn at 1.68 Å (3 O), Zn at 1.82 Å (4 O)", "Bader_charge_e": -0.44}], "H's_wavenumbers_cm⁻¹": [1425, 715, 624], "film's_change": {"furthest_move": "Zn by 1.63 Å", "move_over_0.5_Å": "3 Zn and 1 O", "bonds_broken": "2 Zn–O", "bonds_made": "1 In–O and 1 Zn–O"}, "atoms_within_3.5_Å_xyz": "H 0.00 0.00 0.00; Zn -0.99 0.25 -1.34; Zn 0.62 0.63 1.58; O -0.65 2.25 -1.24; O -0.73 -0.04 2.76; O 2.30 1.82 0.47; O 2.15 0.15 -2.15; In 1.60 2.15 -1.51; O 2.26 -0.31 2.18; O -2.85 -0.27 -1.45; O -0.60 -0.22 -3.30; In -1.25 3.09 0.61; O 0.32 2.76 2.06; O -2.61 1.84 1.32", "formation_energy_eV": {"r²SCAN": 0.63, "HSE06": 0.39, "DD-PBE0": -0.15, "HISS": 0.01, "HSE06, relaxed": 0.26}, "notes": ["Converging it again in HSE06 moved an atom by 0.6 Å, to another structure, whose energy is the one given."]}, {"hydrogen_is": "H on metal", "hydrogen": [{"nearest_O_Å": 2.508, "its_metals": "Zn at 1.82 Å (3 O), In at 1.92 Å (4 O)", "Bader_charge_e": -0.47}], "H's_wavenumbers_cm⁻¹": [1280, 852, 674], "film's_change": {"furthest_move": "O by 1.62 Å", "move_over_0.5_Å": "4 O and 3 Zn", "bonds_broken": "1 In–O and 2 Zn–O", "bonds_made": "1 In–O and 1 Zn–O"}, "atoms_within_3.5_Å_xyz": "H 0.00 0.00 0.00; Zn 0.43 -1.77 0.14; In 0.54 0.80 -1.66; In 0.56 0.59 2.37; O 1.68 -1.06 1.53; O -1.17 0.03 -2.55; O 2.41 -0.20 -1.59; O -2.78 -0.25 1.01; O 1.17 2.65 -0.83; O -1.02 -2.85 0.62; O 1.01 -2.53 -1.61; Zn -1.97 -1.75 1.89; O -0.99 -0.41 3.09; In 3.38 -0.32 0.38; Zn -2.26 -1.43 -2.26", "formation_energy_eV": {"r²SCAN": 0.65, "HSE06": 0.35, "DD-PBE0": -0.21, "HISS": -0.11, "HSE06, relaxed": 0.12}, "notes": ["Converging it again in HSE06 moved an atom by 0.6 Å, to another structure, whose energy is the one given."]}], "level_(+1/−1)_with_H⁻_alone_at_−1,_from_the_conduction_edge_eV": {"r²SCAN": 0.92, "HSE06": 0.72, "DD-PBE0": 0.22, "HISS": 0.43, "HSE06, relaxed": 0.58}, "methods_agree_on_its_sign": true, "lowest_hydroxyls_beside_two_trapped_electrons_at_charge_−1,_from_372_starts": [{"hydrogen_is": "a hydroxyl", "hydrogen": [{"nearest_O_Å": 0.989, "next_O_Å": 1.77, "between_those_O_Å": 2.69, "nearest_O's_metals": "Zn at 2.10 Å (4 O), In at 2.19 Å (5 O), In at 2.40 Å (4 O)", "Bader_charge_e": 0.62}], "trapped_electrons": {"of_the_highest_filled_level": "In with 4 O has 26% (and gains 0.70 e), In with 4 O has 13% (and gains 0.39 e)", "closest_of_those_metals": "In–In at 2.96 Å, against 3.77 in the perfect film"}, "H's_wavenumbers_cm⁻¹": [3260, 981, 963], "film's_change": {"furthest_move": "O by 3.11 Å", "move_over_0.5_Å": "7 O, 5 Zn and 1 In", "bonds_broken": "2 In–O and 4 Zn–O", "bonds_made": "4 In–O and 3 Zn–O"}, "atoms_within_3.5_Å_xyz": "H 0.00 0.00 0.00; O 0.99 0.04 -0.07; O -1.52 -0.34 0.84; Zn 1.68 -1.94 -0.01; In 1.50 0.31 2.26; In 1.75 0.74 -2.00; Zn -1.24 -2.23 1.32; O 0.06 -0.01 -2.90; O 0.15 -3.01 0.28; Zn -0.91 -1.56 -2.66; In -2.36 1.30 1.80; In -3.33 -0.73 -0.22; O 2.96 -1.17 1.26", "formation_energy_eV": {"r²SCAN": -0.92, "HSE06": -1.32, "DD-PBE0": -1.84, "HISS": -1.73, "HSE06, relaxed": -1.49}, "notes": ["It was relaxed from a minimum that the search at a single site met, and then tested and converged like the others.", "The film doesn't go back once this form is undone, but in r²SCAN stays 0.75 eV over where it began, which could hide a gain of its own."]}, {"hydrogen_is": "a hydroxyl", "hydrogen": [{"nearest_O_Å": 0.985, "next_O_Å": 1.91, "between_those_O_Å": 2.89, "nearest_O's_metals": "In at 2.22 Å (5 O), In at 2.30 Å (5 O)", "Bader_charge_e": 0.6}], "trapped_electrons": {"of_the_highest_filled_level": "In with 4 O has 18% (and gains 0.66 e), In with 4 O has 11% (and gains 0.41 e)", "closest_of_those_metals": "In–In at 2.74 Å, against 3.00 in the perfect film"}, "H's_wavenumbers_cm⁻¹": [3358, 998, 937], "film's_change": {"furthest_move": "O by 2.46 Å", "move_over_0.5_Å": "4 O, 1 In and 5 Zn", "bonds_broken": "6 In–O and 4 Zn–O", "bonds_made": "3 In–O and 3 Zn–O"}, "atoms_within_3.5_Å_xyz": "H 0.00 0.00 0.00; O -0.11 0.62 -0.76; O 0.28 -1.02 1.59; O -1.19 1.34 1.93; In -0.95 2.47 0.13; In -2.16 0.22 -1.72; Zn 2.17 -1.03 1.43; O -1.99 -1.84 -1.50; In 2.35 2.01 -0.49; O 3.00 0.56 0.86; Zn -2.71 0.17 1.68; O 0.91 -2.18 -2.24; Ga -0.55 -2.95 -1.41; O -3.24 0.79 -0.09; Zn 0.67 -0.56 -3.31; In -0.39 -0.07 3.42; In -0.58 -2.85 1.89; O 0.93 3.35 0.02", "formation_energy_eV": {"r²SCAN": -0.49, "HSE06": -0.87, "DD-PBE0": -1.37, "HISS": -1.18, "HSE06, relaxed": -0.93}, "notes": ["The film doesn't go back once this form is undone, but in r²SCAN stays 0.80 eV over where it began, which could hide a gain of its own."]}], "that_level_with_the_lower_of_H⁻_and_a_hydroxyl_beside_two_trapped_electrons_eV": {"r²SCAN": 0.14, "HSE06": -0.12, "DD-PBE0": -0.6, "HISS": -0.38, "HSE06, relaxed": -0.22}, "methods_agree_on_that_one's_sign": false, "notes": ["The defect was undone at 47 minima of charge +1, and the film gained under 0.05 eV at each."], "run_times": ["rough r²SCAN relaxations of a search, in our DFT code, 37 runs (168 to 169 atoms): 51 to 536 s each on 8 vCPUs (AMD EPYC).", "rough r²SCAN relaxations of a search, in our DFT code, 42 runs (169 atoms): 28 to 70 s each on one H200.", "r²SCAN single points at the search's sites, with the search for lower states, in our DFT code, 4 runs (169 atoms): 97 to 116 s each on one H200.", "r²SCAN relaxation and single point, in our DFT code, 9 runs (168 to 169 atoms): 13 to 30 s each on one H200.", "single points in HSE06, DD-PBE0, HISS, with the search for lower states, in our DFT code, 20 runs (168 to 169 atoms): 39 to 79 s each on one H200.", "HSE06 relaxation and single point, in our DFT code, 9 runs (168 to 169 atoms): 22 to 27 s each on one H200.", "single points in r²SCAN, HSE06, DD-PBE0, HISS, with the search for lower states, in our DFT code (168 atoms): 134 s on one H200.", "single points in HSE06, with the search for lower states, in our DFT code (168 atoms): 38 s on one H200.", "the whole cell's rough r²SCAN force constants, by finite differences, in our DFT code, 17 runs (169 atoms): 123 to 276 s each on one H200.", "r²SCAN saddle search and single point, in our DFT code, 11 runs (169 atoms): 14 to 20 s each on one H200.", "HSE06 saddle search and single point, in our DFT code, 11 runs (169 atoms): 30 to 41 s each on one H200.", "the molecule H₂ in each method, in our DFT code (2 atoms): 47 s on one H200.", "r²SCAN saddle search and single point, in our DFT code (169 atoms): 250 s on 8 vCPUs (AMD EPYC).", "single points in HSE06, DD-PBE0, HISS, with the search for lower states, in our DFT code, 3 runs (169 atoms): 42 to 64 s each on one H100.", "HSE06 saddle search and single point, in our DFT code (169 atoms): 35 s on one H100.", "the whole cell's rough r²SCAN force constants, by finite differences, in our DFT code (169 atoms): 155 s on one H100.", "r²SCAN force constants by finite differences, in our DFT code, 8 runs (169 atoms): 11 to 32 s each on one H200.", "rough r²SCAN relaxations of a search, in our DFT code, 101 runs (168 to 169 atoms): 91 to 3,599 s each on 4 vCPUs (AMD EPYC, Intel Xeon).", "r²SCAN relaxation and single point, in our DFT code, 4 runs (168 to 169 atoms): 326 to 455 s each on 8 vCPUs (AMD EPYC, AMD EPYC 9755).", "HSE06 relaxation and single point, in our DFT code, 2 runs (169 atoms): 29 to 32 s each on one H100.", "r²SCAN force constants by finite differences, in our DFT code, 2 runs (169 atoms): 677 to 816 s each on 8 vCPUs (AMD EPYC, AMD EPYC 9755)."]}